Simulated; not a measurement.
{"formula": "MgTi2O5", "space_group": "Cmcm", "property": "barrier to an ion's migration", "of": {"ion": "Mg", "charge": 2, "mechanism": "vacancy", "path": "the easiest"}, "method": {"name": "r²SCAN in a supercell, on paths from nudged elastic bands in the learned potential PET-MAD", "program": "The DFT code, with UPET 0.3.1 and ASE 3.30 for the paths", "known_error": "For doubly charged ions in crystals without moments we have compared only four barriers with measurements, which plain r²SCAN missed by 0.1 to 0.3 eV, three of them too low."}, "notes": ["The barrier is the least energy, above the lowest form of one isolated vacancy, at which the hops that were found join into an endless path. The energy to make the vacancy, its binding to other defects, and zero-point motion are left out.", "The supercell has 80 atoms and repeats every 9.7 Å, with the crystal's lattice held. The vacancy is made by removing Mg²⁺, against a uniform background charge, so no polaron goes with it.", "The potential's own values and the size corrections come from structures that the learned potential PET-MAD relaxed and DFT didn't. The potential was trained on r²SCAN, and has no notion of charge.", "Each energy has its own size correction, for the strain between the defect and its periodic copies, which the potential finds in a cell of 320 atoms. By a sum over point charges, the charge's interaction with its copies makes the barrier too high by about 0.7 eV divided by the static permittivity, which wasn't calculated.", "Fixed settings of the search for hops, unless a run says otherwise: BFGS relaxes the defect's forms to 0.015 eV/Å or for 150 steps, whichever comes first. A band starts with 5 to 9 images between its ends, and has springs of 1 eV/Å² and the improved tangent. FIRE moves it to 0.3 eV/Å or for 25 steps, and then, with its top image climbing and looser limits for the others, to 0.04 eV/Å or for 80 steps. A band that passes a resting place is split there. A top image that hasn't settled is then moved on its own, by BFGS. A hop is given up if its ends relax to other places, if over 0.12 eV/Å is left on its top image, or if an atom jumps over 2.2 Å between images. In a larger cell BFGS relaxes each form and saddle to 0.01 eV/Å or for 110 steps, with a saddle kept from moving along its band. Any band still running 120 minutes into the search is stopped, and so is any relaxation at 180 minutes.", "Fixed settings of DFT's correction of a hop: it takes up to 10 quasi-Newton steps, which start from the potential's force constants and move no atom over 0.2 Å. They end once the next is predicted to change the energy by under 0.02 eV, or 0.06 after the last that is allowed, and that change is added. A saddle whose first forces reach 0.15 eV/Å (rms) is also tested by a step off it, if any step is left.", "The remaining notes are on the crystal's structure and ground state.", "In a wide-gap oxide of Ti, V, Nb, Ta, Mo or W, the gap in r²SCAN is typically 0 to 15% below the measured edge of absorption, by our tests."], "caution": "Some of these results are doubtful; see the notes after them.", "structure": {"cell": {"a": 3.728, "b": 9.724, "c": 10.015}, "sites": [["Mg", "4c", 0, 0.196, 0.25], ["Ti", "8f", 0, 0.1328, 0.5672], ["O", "4c", 0, 0.7833, 0.25], ["O", "8f", 0, 0.0465, 0.113], ["O", "8f", 0, 0.3137, 0.0623]], "relaxed_in": "r²SCAN", "starting_structure": "a calculated one from the Materials Project"}, "values": {"barrier_eV": 1.1, "path_crosses_the_crystal": "along a", "hops_calculated_in_DFT": [{"between": "two Mg sites", "length_Å": 3.73, "direction": "along a", "saddle_above_the_lowest_form_eV": 1.1}], "neighbours_of_the_moving_ion": {"at_the_limiting_saddle": "3 O at 1.89 Å", "nearest_other_atom_there": "O at 2.81 Å", "nearest_O_there_had_they_not_moved": "1.71 to 1.88 Å", "nearest_O_when_it_is_on_its_lattice_site": "6 at 2.00 to 2.20 Å"}, "size_correction_in_the_barrier_eV": -0.01, "by_the_learned_potential_alone": {"barrier_eV": 1.02, "energies_along_the_limiting_hop_without_size_correction_eV": [0.0, 0.56, 1.02, 0.65, 0.3, 0.66, 1.03, 0.56, 0.0], "limiting_hop_bows_by_Å": 1.0}}, "ground_state": {"method": "r²SCAN", "program": "dft", "energy_above_hull_meV_per_atom": 0, "magnetic_order": "none"}, "notes_on_the_results": {"notes": ["For the vacancy, DFT's energy is that of a structure which the potential relaxed and DFT didn't, since DFT's forces on it were already small.", "In the potential, and before any correction for the cell's size, the limiting hop has a resting place on the way, 0.72 eV below the saddle.", "On the potential's vacancy and saddle, r²SCAN found forces of 0.08 eV/Å (rms). Relaxing the saddle in r²SCAN moved atoms by up to 0.03 Å. That took 1 step for the saddle.", "By the potential alone, on structures that it relaxed and with its size corrections, joining hops into one network in the ab plane takes 1.5 eV more than its own easiest path.", "Joining hops into one network in all three directions takes 3.94 eV, by a calculation that rests partly on structures which only the potential relaxed. The search tries no hop longer than 6.3 Å, and the 3.94 eV hop is nearly that long, so it may have missed a lower path.", "In the supercell the potential has 1.03 eV for the saddle that limits its own easiest path, and on the same structures, with no atom moved, a second potential, PET-OMat, has 1.08 eV.", "The search follows a limited number of forms and hops, and can miss a lower path. Of 4 candidate hops, 3 were followed to a saddle."]}, "run_times": {"this_property": ["The learned potential PET-MAD, relaxations and nudged elastic bands for a vacancy's hops (79 atoms, at least 3 paths, minima and saddles relaxed again with 319 atoms): 9.6 min on 16 vCPUs (AMD EPYC).", "The learned potential PET-MAD, finite-difference Hessian to precondition DFT's steps, 2 runs (79 atoms): 82 to 85 s each on 4 vCPUs (AMD EPYC).", "r²SCAN single point, 3 runs (79 atoms, 1 k-point, charged cell): 33 to 42 s each on 4 vCPUs (AMD EPYC), summing to 1.9 min.", "Together these used 2.9 vCPU-hours."]}}